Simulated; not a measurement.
{"material": "amorphous B₀.₇Al₀.₃O₁.₅ on GaN", "family": "amorphous insulators on GaN and silicon carbide", "design": {"channel": "GaN", "host": "B", "guest": "Al", "share": 0.3, "nitrogen": 0}, "what": "one periodic stack of amorphous B₀.₇Al₀.₃O₁.₅ and GaN(0001), with two interfaces", "formula": "Al16Ga120B38H18N120O90", "method": "Quenched from the melt with the learned potential PET-MAD, and partly relaxed in r²SCAN with the channel's inner planes held. The barriers use this stack's line-up, HSE06 edges for the channel, and dielectric-dependent PBE0 edges for the vibrating glass. The channel is two mirrored halves, whose backs are capped with hydrogen and face each other across a gap.", "check_against_measurements": {"summary": "Barriers for holes were compared with 18 photoemission values from three groups, mostly of simple oxides on GaN. A change of insulator within one group's values was 0.63 eV off, against 1.03 eV for predicting no change, but among the metal oxides alone it was hardly better than predicting no change. Barriers for electrons failed the same check (1.6 eV off, no better than no change), and oxynitrides, the interface's own dipole and the other properties are unchecked.", "properties": {"barrier for holes": {"bar": "missed, with an error in a change of 0.63 eV, where 0.5 was allowed and predicting no change gives 1.03", "least_change_taken_as_resolved": "0.65 eV"}}, "failed": {"barrier for electrons": "an error in a change of 1.63 eV, against a bar of 0.50 and 1.60 for predicting no change"}}, "known_limit": "Against 12 measured cases on GaN and SiC, ten of this method's conduction edges were within about 0.8 eV, as often high as low. MgO's was about 3 eV too low, and that of an oxide of Al and Ti 1.5 eV too high. So a change in the barrier for electrons between insulators was no better than predicting none.", "caveats": ["By our own rule, a cell is partly crystallised if its cations' strongest Bragg peak is over half a perfect crystal's. Glassy ones have 0.15 to 0.4 of it, and some lie between.", "The hybrid's gaps of these glasses can miss those of real films by about 2 eV either way. Silica's is 9.9 eV against a measured 8.9 (Afanas'ev and Stesmans, 2000), and MgO's barriers on GaN are 2.3 eV for holes and 0.1 for electrons, against a measured 1.2 and 2.8 (Supardan and colleagues, 2019)."], "quench_ps": 13.8, "partly_crystallised": false, "strongest_bragg_peak_of_the_cations": 0.208, "barriers_ev": {"electrons": 3.48, "holes": 2.611}, "r2scan_gap_at_one_k_point_ev": 2.114, "largest_force_left_ev_angstrom": 0.124, "structure_from_learned_potential": {"lattice_angstrom": [[9.567, 5.524, 0.0], [-9.567, 5.524, 0.0], [0.0, 0.0, 47.496]], "sites_fractional": [["Ga", 0.9983, 0.4966, 0.5927], ["Ga", 0.1583, 0.8218, 0.5935], ["Ga", 0.9983, 0.9956, 0.5875], ["Ga", 0.1656, 0.3238, 0.5903], ["Ga", 0.338, 0.6624, 0.5899], ["Ga", 0.3421, 0.1617, 0.59], ["Ga", 0.5026, 0.5015, 0.5919], ["Ga", 0.6655, 0.8333, 0.5904], ["Ga", 0.4996, 0.9989, 0.5886], ["Ga", 0.6661, 0.3372, 0.5929], ["Ga", 0.8271, 0.6739, 0.5933], ["Ga", 0.8324, 0.1633, 0.5879], ["N", 0.1674, 0.6595, 0.5788], ["N", 0.3263, 0.9867, 0.5775], ["N", 0.1733, 0.1621, 0.5771], ["N", 0.3305, 0.4894, 0.5773], ["N", 0.5006, 0.834, 0.5766], ["N", 0.5022, 0.3333, 0.5769], ["N", 0.6624, 0.6683, 0.5765], ["N", 0.8297, 0.9972, 0.5755], ["N", 0.6656, 0.168, 0.5766], ["N", 0.8342, 0.5069, 0.5794], ["N", 0.9995, 0.8294, 0.5772], ["N", 0.002, 0.3293, 0.5769], ["Ga", 0.1665, 0.6656, 0.537], ["Ga", 0.3312, 0.9974, 0.5363], ["Ga", 0.1684, 0.1668, 0.536], ["Ga", 0.3336, 0.498, 0.5363], ["Ga", 0.5007, 0.8335, 0.5358], ["Ga", 0.5011, 0.3339, 0.5364], ["Ga", 0.6664, 0.6668, 0.5362], ["Ga", 0.8321, 0.9992, 0.5351], ["Ga", 0.6663, 0.1678, 0.5359], ["Ga", 0.8331, 0.5014, 0.5376], ["Ga", 0.9999, 0.8316, 0.5364], ["Ga", 0.0009, 0.3335, 0.536], ["N", 0.0, 0.5, 0.5226], ["N", 0.1667, 0.8333, 0.5226], ["N", 0.0, 0.0, 0.5226], ["N", 0.1667, 0.3333, 0.5226], ["N", 0.3333, 0.6667, 0.5226], ["N", 0.3333, 0.1667, 0.5226], ["N", 0.5, 0.5, 0.5226], ["N", 0.6667, 0.8333, 0.5226], ["N", 0.5, 0.0, 0.5226], ["N", 0.6667, 0.3333, 0.5226], ["N", 0.8333, 0.6667, 0.5226], ["N", 0.8333, 0.1667, 0.5226], ["Ga", 0.0, 0.5, 0.4814], ["Ga", 0.1667, 0.8333, 0.4814], ["Ga", 0.0, 0.0, 0.4814], ["Ga", 0.1667, 0.3333, 0.4814], ["Ga", 0.3333, 0.6667, 0.4814], ["Ga", 0.3333, 0.1667, 0.4814], ["Ga", 0.5, 0.5, 0.4814], ["Ga", 0.6667, 0.8333, 0.4814], ["Ga", 0.5, 0.0, 0.4814], ["Ga", 0.6667, 0.3333, 0.4814], ["Ga", 0.8333, 0.6667, 0.4814], ["Ga", 0.8333, 0.1667, 0.4814], ["N", 0.1667, 0.6667, 0.4679], ["N", 0.3333, 1.0, 0.4679], ["N", 0.1667, 0.1667, 0.4679], ["N", 0.3333, 0.5, 0.4679], ["N", 0.5, 0.8333, 0.4679], ["N", 0.5, 0.3333, 0.4679], ["N", 0.6667, 0.6667, 0.4679], ["N", 0.8333, 1.0, 0.4679], ["N", 0.6667, 0.1667, 0.4679], ["N", 0.8333, 0.5, 0.4679], ["N", 0.0, 0.8333, 0.4679], ["N", 1.0, 0.3333, 0.4679], ["Ga", 0.1667, 0.6667, 0.4267], ["Ga", 0.3333, 1.0, 0.4267], ["Ga", 0.1667, 0.1667, 0.4267], ["Ga", 0.3333, 0.5, 0.4267], ["Ga", 0.5, 0.8333, 0.4267], ["Ga", 0.5, 0.3333, 0.4267], ["Ga", 0.6667, 0.6667, 0.4267], ["Ga", 0.8333, 1.0, 0.4267], ["Ga", 0.6667, 0.1667, 0.4267], ["Ga", 0.8333, 0.5, 0.4267], ["Ga", 0.0, 0.8333, 0.4267], ["Ga", 1.0, 0.3333, 0.4267], ["N", 0.0, 0.5, 0.4132], ["N", 0.1667, 0.8333, 0.4132], ["N", 0.0, 0.0, 0.4132], ["N", 0.1667, 0.3333, 0.4132], ["N", 0.3333, 0.6667, 0.4132], ["N", 0.3333, 0.1667, 0.4132], ["N", 0.5, 0.5, 0.4132], ["N", 0.6667, 0.8333, 0.4132], ["N", 0.5, 0.0, 0.4132], ["N", 0.6667, 0.3333, 0.4132], ["N", 0.8333, 0.6667, 0.4132], ["N", 0.8333, 0.1667, 0.4132], ["Ga", 0.0, 0.5, 0.372], ["Ga", 0.1667, 0.8333, 0.372], ["Ga", 0.0, 0.0, 0.372], ["Ga", 0.1667, 0.3333, 0.372], ["Ga", 0.3333, 0.6667, 0.372], ["Ga", 0.3333, 0.1667, 0.372], ["Ga", 0.5, 0.5, 0.372], ["Ga", 0.6667, 0.8333, 0.372], ["Ga", 0.5, 0.0, 0.372], ["Ga", 0.6667, 0.3333, 0.372], ["Ga", 0.8333, 0.6667, 0.372], ["Ga", 0.8333, 0.1667, 0.372], ["N", 0.1667, 0.6667, 0.3585], ["N", 0.3333, 1.0, 0.3585], ["N", 0.1667, 0.1667, 0.3585], ["N", 0.3333, 0.5, 0.3585], ["N", 0.5, 0.8333, 0.3585], ["N", 0.5, 0.3333, 0.3585], ["N", 0.6667, 0.6667, 0.3585], ["N", 0.8333, 1.0, 0.3585], ["N", 0.6667, 0.1667, 0.3585], ["N", 0.8333, 0.5, 0.3585], ["N", 0.0, 0.8333, 0.3585], ["N", 1.0, 0.3333, 0.3585], ["H", 0.3333, 1.0, 0.3371], ["H", 0.1667, 0.1667, 0.3371], ["H", 0.3333, 0.5, 0.3371], ["H", 0.5, 0.8333, 0.3371], ["H", 0.6667, 0.6667, 0.3371], ["H", 0.6667, 0.1667, 0.3371], ["H", 0.8333, 0.5, 0.3371], ["H", 0.0, 0.8333, 0.3371], ["H", 1.0, 0.3333, 0.3371], ["Ga", 0.0004, 0.5, 0.9991], ["Ga", 0.1687, 0.8332, 0.0024], ["Ga", 0.0059, 0.9982, 0.997], ["Ga", 0.1723, 0.3367, 0.0016], ["Ga", 0.3416, 0.6737, 0.0073], ["Ga", 0.3358, 0.1616, 0.0005], ["Ga", 0.4991, 0.492, 0.0022], ["Ga", 0.6702, 0.8229, 0.9957], ["Ga", 0.5054, 0.0032, 0.0014], ["Ga", 0.6714, 0.3422, 0.9997], ["Ga", 0.8316, 0.6726, 0.9995], ["Ga", 0.8355, 0.1736, 0.9979], ["N", 0.1703, 0.667, 0.0141], ["N", 0.3371, 0.9974, 0.015], ["N", 0.1686, 0.1667, 0.0134], ["N", 0.3375, 0.5034, 0.0141], ["N", 0.5092, 0.8378, 0.015], ["N", 0.4982, 0.3271, 0.0147], ["N", 0.6598, 0.6598, 0.0143], ["N", 0.8352, 0.0005, 0.009], ["N", 0.6714, 0.1748, 0.0132], ["N", 0.8388, 0.5079, 0.0133], ["N", 0.0015, 0.8351, 0.0139], ["N", 0.0054, 0.3367, 0.0133], ["Ga", 0.1655, 0.6665, 0.0555], ["Ga", 0.3343, 0.0, 0.0553], ["Ga", 0.1666, 0.1655, 0.0544], ["Ga", 0.3339, 0.4991, 0.0558], ["Ga", 0.5032, 0.8358, 0.0556], ["Ga", 0.4999, 0.3316, 0.0552], ["Ga", 0.666, 0.6666, 0.0548], ["Ga", 0.8337, 0.0001, 0.0527], ["Ga", 0.6679, 0.1686, 0.0543], ["Ga", 0.8339, 0.5014, 0.0542], ["Ga", 0.9995, 0.8339, 0.0547], ["Ga", 0.0002, 0.3338, 0.0544], ["N", 0.0, 0.5, 0.0682], ["N", 0.1667, 0.8333, 0.0682], ["N", 0.0, 0.0, 0.0682], ["N", 0.1667, 0.3333, 0.0682], ["N", 0.3333, 0.6667, 0.0682], ["N", 0.3333, 0.1667, 0.0682], ["N", 0.5, 0.5, 0.0682], ["N", 0.6667, 0.8333, 0.0682], ["N", 0.5, 0.0, 0.0682], ["N", 0.6667, 0.3333, 0.0682], ["N", 0.8333, 0.6667, 0.0682], ["N", 0.8333, 0.1667, 0.0682], ["Ga", 0.0, 0.5, 0.1094], ["Ga", 0.1667, 0.8333, 0.1094], ["Ga", 0.0, 0.0, 0.1094], ["Ga", 0.1667, 0.3333, 0.1094], ["Ga", 0.3333, 0.6667, 0.1094], ["Ga", 0.3333, 0.1667, 0.1094], ["Ga", 0.5, 0.5, 0.1094], ["Ga", 0.6667, 0.8333, 0.1094], ["Ga", 0.5, 0.0, 0.1094], ["Ga", 0.6667, 0.3333, 0.1094], ["Ga", 0.8333, 0.6667, 0.1094], ["Ga", 0.8333, 0.1667, 0.1094], ["N", 0.1667, 0.6667, 0.1228], ["N", 0.3333, 1.0, 0.1228], ["N", 0.1667, 0.1667, 0.1228], ["N", 0.3333, 0.5, 0.1228], ["N", 0.5, 0.8333, 0.1228], ["N", 0.5, 0.3333, 0.1228], ["N", 0.6667, 0.6667, 0.1228], ["N", 0.8333, 1.0, 0.1228], ["N", 0.6667, 0.1667, 0.1228], ["N", 0.8333, 0.5, 0.1228], ["N", 0.0, 0.8333, 0.1228], ["N", 1.0, 0.3333, 0.1228], ["Ga", 0.1667, 0.6667, 0.164], ["Ga", 0.3333, 1.0, 0.164], ["Ga", 0.1667, 0.1667, 0.164], ["Ga", 0.3333, 0.5, 0.164], ["Ga", 0.5, 0.8333, 0.164], ["Ga", 0.5, 0.3333, 0.164], ["Ga", 0.6667, 0.6667, 0.164], ["Ga", 0.8333, 1.0, 0.164], ["Ga", 0.6667, 0.1667, 0.164], ["Ga", 0.8333, 0.5, 0.164], ["Ga", 0.0, 0.8333, 0.164], ["Ga", 1.0, 0.3333, 0.164], ["N", 0.0, 0.5, 0.1775], ["N", 0.1667, 0.8333, 0.1775], ["N", 0.0, 0.0, 0.1775], ["N", 0.1667, 0.3333, 0.1775], ["N", 0.3333, 0.6667, 0.1775], ["N", 0.3333, 0.1667, 0.1775], ["N", 0.5, 0.5, 0.1775], ["N", 0.6667, 0.8333, 0.1775], ["N", 0.5, 0.0, 0.1775], ["N", 0.6667, 0.3333, 0.1775], ["N", 0.8333, 0.6667, 0.1775], ["N", 0.8333, 0.1667, 0.1775], ["Ga", 0.0, 0.5, 0.2187], ["Ga", 0.1667, 0.8333, 0.2187], ["Ga", 0.0, 0.0, 0.2187], ["Ga", 0.1667, 0.3333, 0.2187], ["Ga", 0.3333, 0.6667, 0.2187], ["Ga", 0.3333, 0.1667, 0.2187], ["Ga", 0.5, 0.5, 0.2187], ["Ga", 0.6667, 0.8333, 0.2187], ["Ga", 0.5, 0.0, 0.2187], ["Ga", 0.6667, 0.3333, 0.2187], ["Ga", 0.8333, 0.6667, 0.2187], ["Ga", 0.8333, 0.1667, 0.2187], ["N", 0.1667, 0.6667, 0.2322], ["N", 0.3333, 1.0, 0.2322], ["N", 0.1667, 0.1667, 0.2322], ["N", 0.3333, 0.5, 0.2322], ["N", 0.5, 0.8333, 0.2322], ["N", 0.5, 0.3333, 0.2322], ["N", 0.6667, 0.6667, 0.2322], ["N", 0.8333, 1.0, 0.2322], ["N", 0.6667, 0.1667, 0.2322], ["N", 0.8333, 0.5, 0.2322], ["N", 0.0, 0.8333, 0.2322], ["N", 1.0, 0.3333, 0.2322], ["H", 0.3333, 1.0, 0.2537], ["H", 0.1667, 0.1667, 0.2537], ["H", 0.3333, 0.5, 0.2537], ["H", 0.5, 0.8333, 0.2537], ["H", 0.6667, 0.6667, 0.2537], ["H", 0.6667, 0.1667, 0.2537], ["H", 0.8333, 0.5, 0.2537], ["H", 0.0, 0.8333, 0.2537], ["H", 1.0, 0.3333, 0.2537], ["Al", 0.1273, 0.1951, 0.9411], ["O", 0.4441, 0.0419, 0.7846], ["O", 0.4585, 0.7277, 0.8915], ["O", 0.5483, 0.449, 0.8511], ["O", 0.5775, 0.4961, 0.6257], ["B", 0.7409, 0.8995, 0.7552], ["O", 0.9627, 0.422, 0.6284], ["O", 0.7119, 0.3186, 0.6297], ["O", 0.1669, 0.8662, 0.9645], ["O", 0.6956, 0.0506, 0.6826], ["B", 0.4285, 0.6564, 0.714], ["Al", 0.9687, 0.5136, 0.8047], ["B", 0.3575, 0.588, 0.6468], ["O", 0.3528, 0.48, 0.8556], ["O", 0.2922, 0.2176, 0.6823], ["O", 0.1079, 0.7533, 0.6298], ["O", 0.2733, 0.6272, 0.6603], ["O", 0.0895, 0.0379, 0.959], ["B", 0.4845, 0.1768, 0.7812], ["O", 0.2012, 0.9664, 0.9219], ["B", 0.6905, 0.0899, 0.846], ["O", 0.7832, 0.637, 0.851], ["O", 0.7621, 0.2114, 0.8611], ["O", 0.2087, 0.6498, 0.8624], ["O", 0.7558, 0.1612, 0.7249], ["O", 0.4106, 0.159, 0.6253], ["O", 0.3738, 0.1624, 0.8973], ["B", 0.8018, 0.7396, 0.9398], ["O", 0.9757, 0.0316, 0.6235], ["O", 0.4807, 0.9794, 0.7284], ["Al", 0.4701, 0.9256, 0.7654], ["B", 0.2062, 0.5573, 0.6843], ["O", 0.54, 0.7746, 0.7024], ["O", 0.6845, 0.7019, 0.9248], ["B", 0.0142, 0.3936, 0.6991], ["O", 0.8289, 0.8945, 0.6728], ["B", 0.0701, 0.6633, 0.7005], ["O", 0.0014, 0.4003, 0.9269], ["O", 0.286, 0.7368, 0.8169], ["O", 0.9161, 0.7439, 0.929], ["O", 0.4125, 0.4395, 0.8108], ["B", 0.7457, 0.7898, 0.6435], ["O", 0.8043, 0.7707, 0.9693], ["O", 0.764, 0.9036, 0.7264], ["O", 0.6232, 0.9171, 0.759], ["B", 0.5908, 0.2915, 0.7348], ["Al", 0.3296, 0.6035, 0.8709], ["B", 0.4189, 0.36, 0.7898], ["Al", 0.1647, 0.5697, 0.7438], ["O", 0.6879, 0.4076, 0.7212], ["O", 0.9485, 0.873, 0.8138], ["O", 0.1502, 0.2763, 0.6311], ["B", 0.3432, 0.4293, 0.9459], ["O", 0.1472, 0.402, 0.6881], ["Al", 0.5344, 0.7126, 0.9253], ["O", 0.4116, 0.3928, 0.7622], ["O", 0.1064, 0.6448, 0.9187], ["B", 0.0422, 0.5326, 0.9361], ["O", 0.7284, 0.3988, 0.8527], ["O", 0.8499, 0.2524, 0.9633], ["B", 0.3227, 0.0249, 0.9044], ["O", 0.535, 0.3579, 0.9231], ["B", 0.7279, 0.5454, 0.7289], ["O", 0.4854, 0.1975, 0.717], ["B", 0.8233, 0.1175, 0.8022], ["B", 0.1124, 0.8177, 0.6545], ["O", 0.43, 0.2437, 0.796], ["B", 0.8114, 0.5256, 0.774], ["B", 0.807, 0.3376, 0.8476], ["O", 0.2969, 0.2989, 0.9236], ["O", 0.5333, 0.0055, 0.9636], ["O", 0.0101, 0.3958, 0.7294], ["O", 0.8649, 0.189, 0.7777], ["Al", 0.7099, 0.7633, 0.6976], ["O", 0.75, 0.6451, 0.7114], ["B", 0.4736, 0.1039, 0.6405], ["Al", 0.6748, 0.0184, 0.6448], ["O", 0.2491, 0.4765, 0.7571], ["O", 0.2119, 0.3509, 0.9629], ["O", 0.6852, 0.8735, 0.631], ["B", 0.3659, 0.4789, 0.7506], ["B", 0.9575, 0.003, 0.6815], ["O", 0.9174, 0.3873, 0.8298], ["B", 0.5626, 0.4059, 0.95], ["O", 0.0277, 0.9936, 0.7032], ["O", 0.1673, 0.958, 0.6559], ["B", 0.9363, 0.2742, 0.9409], ["O", 0.023, 0.1361, 0.6676], ["Al", 0.1878, 0.0293, 0.6894], ["O", 0.3713, 0.4818, 0.6583], ["Al", 0.224, 0.321, 0.6676], ["B", 0.6905, 0.4988, 0.8513], ["B", 0.7865, 0.1771, 0.6965], ["O", 0.0572, 0.679, 0.8304], ["O", 0.8147, 0.1728, 0.6292], ["O", 0.7081, 0.0983, 0.8168], ["O", 0.8145, 0.8815, 0.7753], ["B", 0.0421, 0.1437, 0.6384], ["O", 0.3334, 0.1225, 0.9626], ["B", 0.4409, 0.4567, 0.8395], ["Al", 0.5094, 0.9112, 0.8898], ["O", 0.5201, 0.0121, 0.6295], ["Al", 0.4726, 0.2665, 0.6804], ["O", 0.5926, 0.2587, 0.762], ["O", 0.0659, 0.751, 0.6812], ["O", 0.0645, 0.5401, 0.6876], ["O", 0.5616, 0.7996, 0.9624], ["Al", 0.9149, 0.7167, 0.8268], ["O", 0.5998, 0.9709, 0.859], ["O", 0.024, 0.5632, 0.9634], ["O", 0.4967, 0.131, 0.6683], ["O", 0.6457, 0.6753, 0.6618], ["O", 0.8264, 0.7605, 0.6266], ["O", 0.8915, 0.2908, 0.685], ["O", 0.4211, 0.6537, 0.6228], ["B", 0.1838, 0.6918, 0.838], ["O", 0.9689, 0.1749, 0.933], ["O", 0.2904, 0.6262, 0.7108], ["O", 0.7451, 0.5702, 0.7574], ["B", 0.4018, 0.2719, 0.914], ["O", 0.5934, 0.9205, 0.9223], ["O", 0.8537, 0.5846, 0.8001], ["O", 0.3322, 0.7542, 0.7673], ["O", 0.1194, 0.5824, 0.7828], ["Al", 0.6306, 0.9571, 0.7184], ["Al", 0.0834, 0.777, 0.9318], ["O", 0.3776, 0.5526, 0.9337], ["O", 0.859, 0.4316, 0.7702], ["O", 0.6704, 0.4207, 0.9653], ["B", 0.5838, 0.5284, 0.6534], ["B", 0.5646, 0.9192, 0.9503], ["O", 0.8929, 0.0514, 0.8122], ["B", 0.2489, 0.6939, 0.79], ["O", 0.5715, 0.439, 0.6741], ["O", 0.3755, 0.9471, 0.8958], ["B", 0.887, 0.936, 0.8008], ["B", 0.4108, 0.0459, 0.7184], ["O", 0.465, 0.4382, 0.9628], ["O", 0.0899, 0.6708, 0.7283], ["B", 0.2085, 0.0073, 0.9538], ["Al", 0.8632, 0.2917, 0.7514], ["O", 0.2787, 0.9818, 0.7124], ["B", 0.8318, 0.314, 0.631], ["O", 0.4588, 0.5735, 0.7302]]}, "structure_after_r2scan": {"lattice_angstrom": [[9.567, 5.524, 0.0], [-9.567, 5.524, 0.0], [0.0, 0.0, 47.496]], "sites_fractional": [["Ga", 0.9966, 0.4969, 0.5926], ["Ga", 0.1578, 0.8243, 0.5935], ["Ga", 0.9983, 0.9995, 0.5888], ["Ga", 0.1661, 0.3283, 0.5902], ["Ga", 0.3358, 0.6659, 0.5899], ["Ga", 0.3417, 0.1631, 0.5899], ["Ga", 0.5011, 0.5016, 0.5909], ["Ga", 0.6639, 0.8365, 0.5882], ["Ga", 0.4997, 0.0011, 0.5912], ["Ga", 0.6644, 0.3357, 0.5931], ["Ga", 0.8271, 0.6752, 0.5919], ["Ga", 0.8312, 0.1644, 0.5888], ["N", 0.1645, 0.6612, 0.5788], ["N", 0.327, 0.9877, 0.5779], ["N", 0.1731, 0.165, 0.5775], ["N", 0.3309, 0.4943, 0.5774], ["N", 0.4984, 0.8369, 0.5765], ["N", 0.5026, 0.3354, 0.5768], ["N", 0.6615, 0.6695, 0.5759], ["N", 0.8312, 0.0005, 0.5755], ["N", 0.6647, 0.1679, 0.5772], ["N", 0.8326, 0.507, 0.5793], ["N", 0.9993, 0.8336, 0.5775], ["N", 0.0003, 0.33, 0.577], ["Ga", 0.1659, 0.6659, 0.537], ["Ga", 0.332, 0.9972, 0.5366], ["Ga", 0.1683, 0.1669, 0.5362], ["Ga", 0.3334, 0.4988, 0.5362], ["Ga", 0.4999, 0.8345, 0.5357], ["Ga", 0.5013, 0.3341, 0.5363], ["Ga", 0.6662, 0.6667, 0.5356], ["Ga", 0.8329, 0.0003, 0.5351], ["Ga", 0.6659, 0.1671, 0.5363], ["Ga", 0.8329, 0.5011, 0.5374], ["Ga", 0.0001, 0.8328, 0.5365], ["Ga", 0.0003, 0.3333, 0.5361], ["N", 0.0, 0.5, 0.5226], ["N", 0.1667, 0.8333, 0.5226], ["N", 0.0, 0.0, 0.5226], ["N", 0.1667, 0.3333, 0.5226], ["N", 0.3333, 0.6667, 0.5226], ["N", 0.3333, 0.1667, 0.5226], ["N", 0.5, 0.5, 0.5226], ["N", 0.6667, 0.8333, 0.5226], ["N", 0.5, 0.0, 0.5226], ["N", 0.6667, 0.3333, 0.5226], ["N", 0.8333, 0.6667, 0.5226], ["N", 0.8333, 0.1667, 0.5226], ["Ga", 0.0, 0.5, 0.4814], ["Ga", 0.1667, 0.8333, 0.4814], ["Ga", 0.0, 0.0, 0.4814], ["Ga", 0.1667, 0.3333, 0.4814], ["Ga", 0.3333, 0.6667, 0.4814], ["Ga", 0.3333, 0.1667, 0.4814], ["Ga", 0.5, 0.5, 0.4814], ["Ga", 0.6667, 0.8333, 0.4814], ["Ga", 0.5, 0.0, 0.4814], ["Ga", 0.6667, 0.3333, 0.4814], ["Ga", 0.8333, 0.6667, 0.4814], ["Ga", 0.8333, 0.1667, 0.4814], ["N", 0.1667, 0.6667, 0.4679], ["N", 0.3333, 1.0, 0.4679], ["N", 0.1667, 0.1667, 0.4679], ["N", 0.3333, 0.5, 0.4679], ["N", 0.5, 0.8333, 0.4679], ["N", 0.5, 0.3333, 0.4679], ["N", 0.6667, 0.6667, 0.4679], ["N", 0.8333, 1.0, 0.4679], ["N", 0.6667, 0.1667, 0.4679], ["N", 0.8333, 0.5, 0.4679], ["N", 0.0, 0.8333, 0.4679], ["N", 1.0, 0.3333, 0.4679], ["Ga", 0.1667, 0.6667, 0.4267], ["Ga", 0.3333, 1.0, 0.4267], ["Ga", 0.1667, 0.1667, 0.4267], ["Ga", 0.3333, 0.5, 0.4267], ["Ga", 0.5, 0.8333, 0.4267], ["Ga", 0.5, 0.3333, 0.4267], ["Ga", 0.6667, 0.6667, 0.4267], ["Ga", 0.8333, 1.0, 0.4267], ["Ga", 0.6667, 0.1667, 0.4267], ["Ga", 0.8333, 0.5, 0.4267], ["Ga", 0.0, 0.8333, 0.4267], ["Ga", 1.0, 0.3333, 0.4267], ["N", 0.0, 0.5, 0.4132], ["N", 0.1667, 0.8333, 0.4132], ["N", 0.0, 0.0, 0.4132], ["N", 0.1667, 0.3333, 0.4132], ["N", 0.3333, 0.6667, 0.4132], ["N", 0.3333, 0.1667, 0.4132], ["N", 0.5, 0.5, 0.4132], ["N", 0.6667, 0.8333, 0.4132], ["N", 0.5, 0.0, 0.4132], ["N", 0.6667, 0.3333, 0.4132], ["N", 0.8333, 0.6667, 0.4132], ["N", 0.8333, 0.1667, 0.4132], ["Ga", 0.0, 0.5, 0.372], ["Ga", 0.1667, 0.8333, 0.372], ["Ga", 0.0, 0.0, 0.372], ["Ga", 0.1667, 0.3333, 0.372], ["Ga", 0.3333, 0.6667, 0.372], ["Ga", 0.3333, 0.1667, 0.372], ["Ga", 0.5, 0.5, 0.372], ["Ga", 0.6667, 0.8333, 0.372], ["Ga", 0.5, 0.0, 0.372], ["Ga", 0.6667, 0.3333, 0.372], ["Ga", 0.8333, 0.6667, 0.372], ["Ga", 0.8333, 0.1667, 0.372], ["N", 0.1667, 0.6667, 0.3585], ["N", 0.3333, 1.0, 0.3585], ["N", 0.1667, 0.1667, 0.3585], ["N", 0.3333, 0.5, 0.3585], ["N", 0.5, 0.8333, 0.3585], ["N", 0.5, 0.3333, 0.3585], ["N", 0.6667, 0.6667, 0.3585], ["N", 0.8333, 1.0, 0.3585], ["N", 0.6667, 0.1667, 0.3585], ["N", 0.8333, 0.5, 0.3585], ["N", 0.0, 0.8333, 0.3585], ["N", 1.0, 0.3333, 0.3585], ["H", 0.3333, 1.0, 0.3371], ["H", 0.1667, 0.1667, 0.3371], ["H", 0.3333, 0.5, 0.3371], ["H", 0.5, 0.8333, 0.3371], ["H", 0.6667, 0.6667, 0.3371], ["H", 0.6667, 0.1667, 0.3371], ["H", 0.8333, 0.5, 0.3371], ["H", 0.0, 0.8333, 0.3371], ["H", 1.0, 0.3333, 0.3371], ["Ga", 0.9988, 0.5002, 0.9989], ["Ga", 0.1672, 0.833, 0.0021], ["Ga", 0.0049, 0.9988, 0.9971], ["Ga", 0.171, 0.3358, 0.0016], ["Ga", 0.3411, 0.6733, 0.0067], ["Ga", 0.3343, 0.1608, 0.0001], ["Ga", 0.4984, 0.4919, 0.0017], ["Ga", 0.6679, 0.8224, 0.9953], ["Ga", 0.5048, 0.0029, 0.001], ["Ga", 0.6703, 0.3421, 0.9995], ["Ga", 0.8297, 0.672, 0.9988], ["Ga", 0.8342, 0.1737, 0.9976], ["N", 0.1696, 0.6669, 0.0137], ["N", 0.3362, 0.997, 0.0147], ["N", 0.168, 0.1664, 0.0134], ["N", 0.3368, 0.5028, 0.0139], ["N", 0.5084, 0.8377, 0.0148], ["N", 0.4969, 0.3267, 0.0144], ["N", 0.6589, 0.6602, 0.0141], ["N", 0.8338, 0.0, 0.0087], ["N", 0.6706, 0.1748, 0.013], ["N", 0.8372, 0.5078, 0.0131], ["N", 0.9996, 0.8346, 0.0137], ["N", 0.0044, 0.3368, 0.0132], ["Ga", 0.1655, 0.6665, 0.0553], ["Ga", 0.3343, 0.0001, 0.0551], ["Ga", 0.1666, 0.1655, 0.0544], ["Ga", 0.334, 0.4992, 0.0556], ["Ga", 0.5031, 0.8358, 0.0553], ["Ga", 0.4996, 0.3316, 0.055], ["Ga", 0.6659, 0.6667, 0.0546], ["Ga", 0.8333, 0.9999, 0.0526], ["Ga", 0.6677, 0.1686, 0.0541], ["Ga", 0.8336, 0.5016, 0.0541], ["Ga", 0.999, 0.8337, 0.0545], ["Ga", 0.0, 0.3338, 0.0543], ["N", 0.0, 0.5, 0.0682], ["N", 0.1667, 0.8333, 0.0682], ["N", 0.0, 0.0, 0.0682], ["N", 0.1667, 0.3333, 0.0682], ["N", 0.3333, 0.6667, 0.0682], ["N", 0.3333, 0.1667, 0.0682], ["N", 0.5, 0.5, 0.0682], ["N", 0.6667, 0.8333, 0.0682], ["N", 0.5, 0.0, 0.0682], ["N", 0.6667, 0.3333, 0.0682], ["N", 0.8333, 0.6667, 0.0682], ["N", 0.8333, 0.1667, 0.0682], ["Ga", 0.0, 0.5, 0.1094], ["Ga", 0.1667, 0.8333, 0.1094], ["Ga", 0.0, 0.0, 0.1094], ["Ga", 0.1667, 0.3333, 0.1094], ["Ga", 0.3333, 0.6667, 0.1094], ["Ga", 0.3333, 0.1667, 0.1094], ["Ga", 0.5, 0.5, 0.1094], ["Ga", 0.6667, 0.8333, 0.1094], ["Ga", 0.5, 0.0, 0.1094], ["Ga", 0.6667, 0.3333, 0.1094], ["Ga", 0.8333, 0.6667, 0.1094], ["Ga", 0.8333, 0.1667, 0.1094], ["N", 0.1667, 0.6667, 0.1228], ["N", 0.3333, 1.0, 0.1228], ["N", 0.1667, 0.1667, 0.1228], ["N", 0.3333, 0.5, 0.1228], ["N", 0.5, 0.8333, 0.1228], ["N", 0.5, 0.3333, 0.1228], ["N", 0.6667, 0.6667, 0.1228], ["N", 0.8333, 1.0, 0.1228], ["N", 0.6667, 0.1667, 0.1228], ["N", 0.8333, 0.5, 0.1228], ["N", 0.0, 0.8333, 0.1228], ["N", 1.0, 0.3333, 0.1228], ["Ga", 0.1667, 0.6667, 0.164], ["Ga", 0.3333, 1.0, 0.164], ["Ga", 0.1667, 0.1667, 0.164], ["Ga", 0.3333, 0.5, 0.164], ["Ga", 0.5, 0.8333, 0.164], ["Ga", 0.5, 0.3333, 0.164], ["Ga", 0.6667, 0.6667, 0.164], ["Ga", 0.8333, 1.0, 0.164], ["Ga", 0.6667, 0.1667, 0.164], ["Ga", 0.8333, 0.5, 0.164], ["Ga", 0.0, 0.8333, 0.164], ["Ga", 1.0, 0.3333, 0.164], ["N", 0.0, 0.5, 0.1775], ["N", 0.1667, 0.8333, 0.1775], ["N", 0.0, 0.0, 0.1775], ["N", 0.1667, 0.3333, 0.1775], ["N", 0.3333, 0.6667, 0.1775], ["N", 0.3333, 0.1667, 0.1775], ["N", 0.5, 0.5, 0.1775], ["N", 0.6667, 0.8333, 0.1775], ["N", 0.5, 0.0, 0.1775], ["N", 0.6667, 0.3333, 0.1775], ["N", 0.8333, 0.6667, 0.1775], ["N", 0.8333, 0.1667, 0.1775], ["Ga", 0.0, 0.5, 0.2187], ["Ga", 0.1667, 0.8333, 0.2187], ["Ga", 0.0, 0.0, 0.2187], ["Ga", 0.1667, 0.3333, 0.2187], ["Ga", 0.3333, 0.6667, 0.2187], ["Ga", 0.3333, 0.1667, 0.2187], ["Ga", 0.5, 0.5, 0.2187], ["Ga", 0.6667, 0.8333, 0.2187], ["Ga", 0.5, 0.0, 0.2187], ["Ga", 0.6667, 0.3333, 0.2187], ["Ga", 0.8333, 0.6667, 0.2187], ["Ga", 0.8333, 0.1667, 0.2187], ["N", 0.1667, 0.6667, 0.2322], ["N", 0.3333, 1.0, 0.2322], ["N", 0.1667, 0.1667, 0.2322], ["N", 0.3333, 0.5, 0.2322], ["N", 0.5, 0.8333, 0.2322], ["N", 0.5, 0.3333, 0.2322], ["N", 0.6667, 0.6667, 0.2322], ["N", 0.8333, 1.0, 0.2322], ["N", 0.6667, 0.1667, 0.2322], ["N", 0.8333, 0.5, 0.2322], ["N", 0.0, 0.8333, 0.2322], ["N", 1.0, 0.3333, 0.2322], ["H", 0.3333, 1.0, 0.2537], ["H", 0.1667, 0.1667, 0.2537], ["H", 0.3333, 0.5, 0.2537], ["H", 0.5, 0.8333, 0.2537], ["H", 0.6667, 0.6667, 0.2537], ["H", 0.6667, 0.1667, 0.2537], ["H", 0.8333, 0.5, 0.2537], ["H", 0.0, 0.8333, 0.2537], ["H", 1.0, 0.3333, 0.2537], ["Al", 0.1249, 0.1934, 0.9406], ["O", 0.4234, 0.0732, 0.7849], ["O", 0.434, 0.7223, 0.8922], ["O", 0.5054, 0.4509, 0.8613], ["O", 0.5573, 0.5031, 0.6266], ["B", 0.7084, 0.9155, 0.7575], ["O", 0.9631, 0.4248, 0.6285], ["O", 0.7132, 0.3227, 0.6301], ["O", 0.1613, 0.8635, 0.9641], ["O", 0.6726, 0.0785, 0.6854], ["B", 0.4126, 0.6817, 0.7174], ["Al", 0.931, 0.5199, 0.8082], ["B", 0.3416, 0.6039, 0.6489], ["O", 0.2967, 0.4613, 0.864], ["O", 0.2718, 0.2281, 0.6815], ["O", 0.1052, 0.7639, 0.6303], ["O", 0.2634, 0.6477, 0.6634], ["O", 0.0841, 0.036, 0.959], ["B", 0.4566, 0.2072, 0.7831], ["O", 0.1925, 0.9645, 0.9216], ["B", 0.6594, 0.088, 0.8457], ["O", 0.7339, 0.6432, 0.8536], ["O", 0.7045, 0.2064, 0.8617], ["O", 0.1782, 0.6496, 0.862], ["O", 0.7343, 0.1888, 0.7276], ["O", 0.422, 0.1641, 0.6238], ["O", 0.3678, 0.1604, 0.8972], ["B", 0.7952, 0.7331, 0.9383], ["O", 0.9761, 0.0397, 0.6249], ["O", 0.4571, 0.0011, 0.7298], ["Al", 0.4412, 0.9489, 0.767], ["B", 0.1931, 0.5763, 0.687], ["O", 0.5207, 0.7945, 0.7032], ["O", 0.6785, 0.7006, 0.9234], ["B", 0.0002, 0.4143, 0.7013], ["O", 0.7939, 0.9487, 0.675], ["B", 0.0569, 0.6834, 0.7014], ["O", 0.0038, 0.4012, 0.9265], ["O", 0.2436, 0.7754, 0.8193], ["O", 0.9096, 0.7362, 0.9273], ["O", 0.3865, 0.457, 0.8194], ["B", 0.7157, 0.7728, 0.6386], ["O", 0.7986, 0.7619, 0.9679], ["O", 0.741, 0.9287, 0.729], ["O", 0.59, 0.9322, 0.7604], ["B", 0.567, 0.3212, 0.7359], ["Al", 0.2827, 0.5956, 0.8769], ["B", 0.3966, 0.3887, 0.7966], ["Al", 0.1461, 0.5974, 0.747], ["O", 0.6661, 0.4369, 0.7227], ["O", 0.9084, 0.872, 0.8156], ["O", 0.1459, 0.289, 0.6306], ["B", 0.3399, 0.4271, 0.9457], ["O", 0.1332, 0.4205, 0.6903], ["Al", 0.5266, 0.7098, 0.9242], ["O", 0.4014, 0.4389, 0.77], ["O", 0.1127, 0.6461, 0.9192], ["B", 0.0422, 0.5321, 0.9363], ["O", 0.6966, 0.4124, 0.8585], ["O", 0.8503, 0.2497, 0.9627], ["B", 0.3134, 0.0226, 0.904], ["O", 0.5324, 0.3554, 0.9227], ["B", 0.7141, 0.5768, 0.7299], ["O", 0.469, 0.2212, 0.7175], ["B", 0.8081, 0.1334, 0.8032], ["B", 0.1098, 0.8332, 0.6542], ["O", 0.4021, 0.2672, 0.8001], ["B", 0.7861, 0.5411, 0.7756], ["B", 0.7593, 0.3387, 0.8502], ["O", 0.2951, 0.2993, 0.9235], ["O", 0.5324, 0.0051, 0.9631], ["O", 0.997, 0.4193, 0.7318], ["O", 0.851, 0.2103, 0.7794], ["Al", 0.6928, 0.7945, 0.6984], ["O", 0.7298, 0.6741, 0.712], ["B", 0.4757, 0.1089, 0.6419], ["Al", 0.6864, 0.0184, 0.649], ["O", 0.2332, 0.5124, 0.7624], ["O", 0.2085, 0.3478, 0.9628], ["O", 0.6767, 0.8707, 0.6286], ["B", 0.3538, 0.5194, 0.7572], ["B", 0.9335, 0.0324, 0.6817], ["O", 0.867, 0.3849, 0.8316], ["B", 0.56, 0.4041, 0.9496], ["O", 0.9999, 0.9975, 0.7001], ["O", 0.1641, 0.9735, 0.6547], ["B", 0.9365, 0.2731, 0.9402], ["O", 0.012, 0.1629, 0.6673], ["Al", 0.1654, 0.0378, 0.6883], ["O", 0.3547, 0.4969, 0.6602], ["Al", 0.2054, 0.3366, 0.6686], ["B", 0.6484, 0.5048, 0.8576], ["B", 0.7653, 0.2023, 0.6991], ["O", 0.0102, 0.6776, 0.8352], ["O", 0.8153, 0.1745, 0.6305], ["O", 0.687, 0.1034, 0.8169], ["O", 0.7755, 0.892, 0.7782], ["B", 0.0366, 0.1585, 0.6383], ["O", 0.328, 0.1199, 0.9622], ["B", 0.3973, 0.4549, 0.8485], ["Al", 0.4957, 0.9064, 0.8891], ["O", 0.5282, 0.0194, 0.6325], ["Al", 0.4512, 0.2739, 0.68], ["O", 0.5583, 0.2966, 0.7636], ["O", 0.0613, 0.7738, 0.6817], ["O", 0.0504, 0.5592, 0.6893], ["O", 0.5605, 0.7993, 0.9616], ["Al", 0.8681, 0.7161, 0.8298], ["O", 0.5826, 0.9621, 0.8578], ["O", 0.0159, 0.5607, 0.963], ["O", 0.4775, 0.1379, 0.6696], ["O", 0.637, 0.6879, 0.6616], ["O", 0.8112, 0.7538, 0.6256], ["O", 0.8764, 0.3114, 0.6875], ["O", 0.4017, 0.6671, 0.6247], ["B", 0.145, 0.7042, 0.8405], ["O", 0.9681, 0.1743, 0.9315], ["O", 0.2732, 0.6459, 0.7138], ["O", 0.7443, 0.6064, 0.758], ["B", 0.3988, 0.2714, 0.9137], ["O", 0.5847, 0.9171, 0.9213], ["O", 0.8094, 0.5832, 0.8032], ["O", 0.2932, 0.7822, 0.7698], ["O", 0.0851, 0.6049, 0.7862], ["Al", 0.6082, 0.9822, 0.7203], ["Al", 0.0782, 0.774, 0.9315], ["O", 0.3714, 0.5512, 0.9339], ["O", 0.8323, 0.4459, 0.7716], ["O", 0.6676, 0.4185, 0.9649], ["B", 0.5681, 0.536, 0.6543], ["B", 0.5615, 0.9178, 0.9495], ["O", 0.8805, 0.0694, 0.813], ["B", 0.2094, 0.725, 0.7929], ["O", 0.5546, 0.4473, 0.6748], ["O", 0.3617, 0.9418, 0.8949], ["B", 0.8562, 0.9442, 0.8028], ["B", 0.39, 0.0702, 0.7197], ["O", 0.4627, 0.4372, 0.9624], ["O", 0.0707, 0.6922, 0.7294], ["B", 0.2022, 0.0047, 0.9535], ["Al", 0.8499, 0.314, 0.7534], ["O", 0.2574, 0.0071, 0.7141], ["B", 0.8322, 0.317, 0.6319], ["O", 0.4466, 0.6115, 0.7363]]}, "definitions": "The barrier for holes is the channel's valence edge less the insulator's, and that for electrons is the insulator's conduction edge less the channel's. By our own rule, the glass's valence edge passes over one filled level for every 20 anions, which in oxides usually puts it 0.2 to 0.7 eV under the highest, and with nitrogen can put it further. Its conduction edge passes over up to as many empty levels that are spread over fewer than ten atoms.", "run_times": ["r²SCAN and HSE06 on the channel's crystal (4 atoms): 11 s on 16 vCPUs (Intel Xeon).", "melt, quench and vibrations of the glass with PET-MAD, 6 runs (125 atoms): 2,327 to 3,425 s each on 4 vCPUs (AMD EPYC).", "r²SCAN relaxation of the glass in the DFT code, 6 runs (125 atoms): 206 to 721 s each on 16 vCPUs (AMD EPYC, Intel Xeon).", "levels of the glass in the DFT code, once with HSE06 and twice with dielectric-dependent PBE0, 6 runs (125 atoms): 221 to 334 s each on 16 vCPUs (AMD EPYC).", "melt and quench of the insulator on the channel with PET-MAD, 10 runs (312 atoms): 1,132 to 2,478 s each on 16 vCPUs (AMD EPYC, Intel Xeon).", "r²SCAN relaxation of the stack in the DFT code, 10 runs (402 atoms): 334 to 1,125 s each on 16 vCPUs (AMD EPYC, Intel Xeon)."]}